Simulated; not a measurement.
{"formula": "Mg2Cd3TeS4", "space_group": "I-4m2", "property": "electronic permittivity and Born charges", "method": {"name": "HSE06 perturbation theory, with the ions held, on the structure from r²SCAN+rVV10", "program": "dft", "known_error": "In our tests of HSE06 on 19 crystals without moments, the electronic permittivity was typically 2% from the measured one, and at worst 35% too low."}, "notes": ["Those differ slightly, which adds to the error of any difference between the runs, and can by itself fail a check.", "The indices and the reflectance, at normal incidence, hold well below the gap and above the vibrations, and the polarisability is by Clausius and Mossotti's relation. A single permittivity is a mean over directions, and the single index and the reflectance follow from the mean electronic permittivity. The principal indices are listed lowest first, and the birefringence is their spread.", "Tensors have x along a and y in the plane of a and b, and a Born tensor is that of the atom at its site's listed position, with a row for each direction of the field. An element's sites are numbered in the structure's order.", "The structure's stability wasn't tested in HSE06.", "The values leave out spin–orbit coupling.", "The remaining notes are on the crystal's structure and ground state.", "The gap in r²SCAN+rVV10 is typically 20 to 30% too narrow, by our tests."], "caution": "Some of these results are doubtful; see the notes after them.", "values": {"electronic_permittivity": 4.99, "refractive_index": 2.23, "principal_refractive_indices": [2.208, 2.247, 2.247], "birefringence": 0.039, "reflectance_below_the_gap": 0.146, "electronic_polarisability_Å3_per_formula_unit": 34.9, "electronic_permittivity_tensor": [[5.05, 0, 0], [0, 5.05, 0], [0, 0, 4.88]], "born_charges_e": [{"site": "Mg", "mean": 2.01, "tensor": [[1.97, 0, 0], [0, 1.94, 0], [0, 0, 2.13]]}, {"site": "Cd1", "mean": 2.21, "tensor": [[2.22, 0, 0], [0, 2.22, 0], [0, 0, 2.19]]}, {"site": "Cd2", "mean": 2.04, "tensor": [[2.1, 0, 0], [0, 2.11, 0], [0, 0, 1.92]]}, {"site": "Te", "mean": -1.7, "tensor": [[-1.69, 0, 0], [0, -1.69, 0], [0, 0, -1.7]]}, {"site": "S1", "mean": -2.12, "tensor": [[-1.99, 0, 0], [0, -2.21, 0], [0, 0, -2.17]]}, {"site": "S2", "mean": -2.19, "tensor": [[-2.37, 0, 0], [0, -2.08, 0], [0, 0, -2.13]]}]}, "structure": {"cell": {"a": 4.211, "c": 28.906}, "sites": [["Mg", "4e", 0, 0, 0.4066], ["Cd", "2a", 0, 0, 0], ["Cd", "4e", 0, 0, 0.1875], ["Te", "2c", 0, 0.5, 0.25], ["S", "4f", 0, 0.5, 0.0495], ["S", "4f", 0, 0.5, 0.6375]], "relaxed_in": "r²SCAN+rVV10", "starting_structure": "a calculated one, made by putting other elements into a structure from the Materials Project or the Crystallography Open Database and relaxing it with the learned potential PET-OMat"}, "ground_state": {"method": "r²SCAN+rVV10", "program": "dft", "energy_above_hull_meV_per_atom": 51, "magnetic_order": "none"}, "notes_on_the_results": {"notes": ["The field's k-mesh was a little too coarse. So HSE06's response is corrected by two thirds of the change that r²SCAN shows from that mesh to a converged one, since HSE06's electronic permittivity changed by about that share in our tests. Uncorrected, the mean electronic permittivity is 4.95.", "Where the gap without exact exchange is narrow or closed, as it is here, HSE06's electronic permittivity can be far off."]}, "run_times": {"this_property": ["HSE06 single point (10 atoms, 49 k-points): 24 s on 16 vCPUs (AMD EPYC).", "HSE06 DFPT permittivity and Born charges with their ground state (10 atoms, 49 k-points): 9.9 min on 32 vCPUs (AMD EPYC).", "r²SCAN DFPT permittivity and Born charges with their ground state (10 atoms, 49 k-points): 56 s on 16 vCPUs (AMD EPYC).", "r²SCAN DFPT permittivity and Born charges with their ground state (10 atoms, 128 k-points, further k-points of its own for the field's response): 3.4 min on 4 vCPUs (Intel Xeon Platinum 8488C).", "Together these used 5.9 vCPU-hours."]}}